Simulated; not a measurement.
{"material": "amorphous Cu₆₆Si₃₄", "nominal_atomic_percent": {"Cu": 66.0, "Si": 34.0}, "how_its_cells_were_made": "The learned potential PET-MAD-S 1.6 cooled 6 melts of about 100 atoms (starting temperature 1100 to 1200 K) at 12 to 38 K/ps, with its pressure corrected to DFT's, to 45% of their starting temperature, and then to 300 K in a few ps. VASP, in r²SCAN at one k-point, without spin, then relaxed each glass's atoms and volume at 0 K. So fast a quench leaves more disorder than a real glass has, and the composition may really crystallise or unmix.", "cell": "Number 6 of 6. One cell's values scatter about the glass's.", "atoms_in_the_cell": {"Cu": 66, "Si": 34}, "structure": {"method": "A learned potential's quench, relaxed in r²SCAN by VASP.", "cubic_cell_side_angstrom": 10.808, "positions_angstrom": {"Cu": [[5.89, 3.97, 0.96], [3.39, 0.6, 2.17], [10.1, 5.65, 0.58], [4.32, 1.5, 6.52], [1.35, 1.1, 3.54], [9.49, 0.98, 2.29], [10.1, 8.23, 4.56], [8.31, 0.81, 6.11], [9.95, 4.71, 7.02], [8.28, 7.13, 6.44], [6.03, 10.54, 5.9], [0.86, 5.11, 2.64], [5.99, 8.75, 3.88], [0.27, 9.73, 2.67], [2.61, 5.39, 4.56], [7.29, 0.3, 3.76], [6.66, 5.64, 9.96], [6.19, 6.38, 5.13], [5.77, 3.47, 7.37], [1.24, 3.23, 7.96], [3.1, 6.26, 2.18], [7.69, 9.73, 7.68], [5.59, 6.55, 2.56], [2.07, 9.45, 1.07], [6.11, 7.81, 0.38], [3.87, 9.35, 5.42], [9.92, 9.36, 6.7], [2.67, 7.42, 10.57], [6.66, 4.39, 3.35], [3.02, 5.11, 9.02], [0.33, 1.75, 9.74], [10.42, 1.89, 5.41], [10.57, 3.18, 1.0], [2.75, 1.32, 10.64], [9.81, 8.54, 9.05], [6.17, 2.21, 5.07], [1.86, 7.72, 5.78], [1.4, 7.51, 3.36], [7.99, 7.03, 3.63], [8.25, 3.98, 0.19], [9.6, 2.32, 7.84], [9.05, 6.15, 8.96], [0.71, 6.16, 9.35], [9.18, 4.82, 2.81], [4.76, 7.06, 8.98], [3.25, 3.84, 6.57], [4.87, 0.86, 9.17], [3.44, 2.62, 4.25], [5.12, 1.66, 0.75], [8.62, 9.26, 2.57], [1.09, 10.09, 5.26], [1.17, 10.18, 9.63], [0.45, 0.56, 7.35], [5.84, 8.22, 6.96], [9.92, 10.08, 0.34], [1.56, 5.57, 7.01], [5.74, 9.42, 9.34], [2.58, 1.01, 8.24], [4.09, 6.32, 6.56], [7.89, 4.04, 8.48], [10.78, 5.89, 4.95], [2.21, 2.86, 1.9], [8.63, 7.83, 0.33], [8.81, 1.57, 10.75], [8.4, 2.6, 3.95], [4.24, 8.57, 1.98]], "Si": [[2.52, 7.39, 8.19], [1.03, 3.81, 5.49], [7.99, 3.13, 6.32], [8.43, 5.07, 5.06], [10.61, 7.13, 7.19], [10.7, 3.06, 3.38], [1.8, 5.14, 0.5], [7.28, 2.14, 1.9], [7.46, 9.93, 0.52], [3.93, 7.36, 4.19], [2.08, 9.57, 7.42], [5.05, 4.31, 5.16], [4.51, 5.97, 0.32], [4.38, 10.1, 7.54], [4.14, 10.1, 0.12], [3.63, 3.63, 0.13], [7.22, 0.49, 9.4], [7.36, 7.8, 9.0], [7.86, 9.18, 5.26], [10.06, 7.24, 2.34], [4.24, 4.23, 2.71], [2.59, 9.63, 3.51], [4.71, 0.49, 4.13], [3.82, 2.9, 8.69], [5.77, 10.53, 2.01], [9.69, 10.62, 4.42], [10.2, 4.02, 9.48], [6.44, 5.9, 7.53], [9.51, 0.07, 8.75], [7.6, 5.95, 1.43], [2.02, 1.59, 5.9], [0.8, 0.87, 1.1], [6.37, 2.72, 9.71], [0.37, 7.99, 0.17]]}}, "density": {"method": "The volume that VASP's r²SCAN gave after the learned potential's quench.", "known_error": "Against 31 measured amorphous metals it was 3% high on average, and its root-mean-square error in a change was 9%.", "g_per_cm3": 6.77}, "resistivity": {"method": "Calculated by the Kubo–Greenwood formula, in r²SCAN without spin, by our plane-wave PAW DFT code, at 500 eV on a shifted 3×3×3 mesh. The formula's delta function is broadened to a half-width of 0.1 eV at 1/e of its height. The conductivity is averaged over the axes. The structure is VASP's relaxed one, with no thermal motion, so the temperature enters only by the Fermi function. Spin–orbit coupling, localisation beyond the cell, and a real sample's impurities, voids and surfaces are left out.", "known_error": "It narrowly missed our bar on 93 measured amorphous metals with under 40% of Mn, Fe and Co. It was about 10% low on average, and the root-mean-square error of the logarithm was 26% (32% among films), against 53% for one constant. By a split made afterwards, the 71 that are based on transition metals give 21% against 28%, with 83% of clearly different pairs in the right order, where our bar is 85%. All ten that measure over 300 µΩ cm came out at 0.4 to 0.7 of that. Only one of the 93 held nitrogen, and none was a boride or phosphide of an early transition metal.", "cautions": ["Some of these results are doubtful; see the notes after them."], "at_300_k_microohm_cm": 114.0, "at_other_broadenings_microohm_cm": {"0.05 eV": 161.0, "0.2 eV": 116.0, "0.4 eV": 115.0}, "notes_on_the_results": {"cautions": ["In this cell, Bragg reflections are stronger than in most of our glasses, and such partial order can lower the resistivity.", "Halving or doubling the broadening changes it by over a fifth, so it isn't converged.", "Among the checked alloys that were calculated at 100 to 200 µΩ cm, one constant did as well as this method (22%), so a small difference from another such alloy may not be real."]}}, "density_of_states": {"method": "Our sums over the same levels, in r²SCAN without spin, by our plane-wave PAW DFT code, each broadened by exp(−x²/s²) with s = 0.15 eV, and counting both spins.", "known_error": "It wasn't checked against measurements. A measured Sommerfeld coefficient is larger than the bare one, by the electrons' coupling to vibrations and spins.", "at_the_fermi_level_per_ev_and_atom": 0.26}, "run_times": ["r²SCAN ground state and Kubo–Greenwood sums in our DFT code (100 atoms): 185 s on 16 vCPUs (AMD EPYC)."]}